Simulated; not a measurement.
{"formula": "PBr3", "space_group": "Pnma", "property": "spin–orbit splittings at the band edges", "method": {"name": "r²SCAN with spin–orbit coupling", "program": "dft", "known_error": "In our tests on 11 semiconductors with no atom heavier than tellurium, r²SCAN's split-off energies were typically 5% under the measured ones (in Carrier and Wei, arXiv:cond-mat/0403409), while its gaps are usually too narrow, and its spin splittings have had only one test against measurement (Sakano et al., arXiv:1205.3005)."}, "notes": ["The bands, and so the gap, were made self-consistent with spin–orbit coupling, with no atom moved.", "The crystal has an inversion, which with time reversal keeps every level twofold, so no band's spins are split.", "Coordinates of k are in the reciprocal axes of the conventional cell.", "The remaining notes are on the crystal's structure and ground state.", "In a crystal of molecules, the gap in r²SCAN+rVV10 was typically 35 to 45% narrower than by G₀W₀ in our tests."], "values": {"r²SCAN_gap_without_the_coupling_eV": 3.31, "r²SCAN_gap_with_the_coupling_eV": 3.28, "valence_top_at": "near k = (0, 0.48, 0.02)", "conduction_bottom_at": "Γ", "valence_spin_splitting_meV": 0, "valence_spin_splitting_coefficient_α_eV_Å": 0, "conduction_spin_splitting_meV": 0, "conduction_spin_splitting_coefficient_α_eV_Å": 0}, "structure": {"cell": {"a": 7.855, "b": 9.977, "c": 6.446}, "sites": [["P", "4c", 0.0312, 0.25, 0.0292], ["Br", "4c", 0.0946, 0.25, 0.6894], ["Br", "8d", 0.1891, 0.0788, 0.1461]], "relaxed_in": "r²SCAN+rVV10", "starting_structure": "a calculated one from the Materials Project"}, "ground_state": {"method": "r²SCAN+rVV10", "program": "dft", "energy_above_hull_meV_per_atom": 0, "magnetic_order": "none"}, "notes_on_the_results": {"notes": ["Without the coupling, neither edge is a threefold level that lies clear of the other bands, so no split-off energy is given."]}, "run_times": {"this_property": ["r²SCAN single point, 2 runs (16 atoms): 10 s (24 k-points) and 14 s (72 k-points) on 4 vCPUs (AMD EPYC).", "r²SCAN single point with band energies (16 atoms, 24 k-points, bands at 57 k-points): 11 s on 16 vCPUs (AMD EPYC).", "r²SCAN single point with band energies, 2 runs (16 atoms, 24 k-points): 13 s (bands at 22 k-points) and 13 s (bands at 7 k-points) on 4 vCPUs (AMD EPYC).", "r²SCAN+SOC single point with band energies (16 atoms, 24 k-points, with a search for the band edges over many further k-points): 14 s on 16 vCPUs (AMD EPYC).", "Together these used 10 vCPU-minutes."]}}